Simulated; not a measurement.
{"formula": "CoV2S4", "space_group": "C2/m", "property": "magnetic ordering temperature, exchange couplings and magnons", "method": {"name": "r²SCAN linear response, with a classical Monte Carlo", "program": "The DFT code and UppASD 6.0.2"}, "notes": ["The spins are turned slightly, with all the electrons free to relax, and the energy is mapped on E = −Σ J e·e over pairs of unit vectors, so a positive J favours parallel spins.", "The model leaves out anisotropy, which can hold a collinear order against a small gain.", "The Curie–Weiss temperature is much rougher than an ordering temperature, and can have the wrong sign where couplings compete.", "A coupling's neighbours are the number of such pairs that an atom of its first site has, on average.", "The remaining notes are on the crystal's structure and ground state.", "r²SCAN can give a metal moments that are too large, or that the real one lacks, and can choose the wrong order."], "caution": "Some of these results are doubtful; see the notes after them.", "values": {"curie_temperature_K": null, "mean_field_temperature_K": null, "curie_weiss_temperature_K": -316, "model_keeps_the_order": false, "magnon_bandwidth_meV": null, "mean_spins_with_what_they_induce_μB": {"Co": 2.52, "V": 1.76}, "chief_couplings": [{"pair": "Co–V", "distance_Å": 2.89, "neighbours": 2, "spins": "opposed", "J_meV": -44.9}, {"pair": "Co–V", "distance_Å": 4.25, "neighbours": 4, "spins": "opposed", "J_meV": -17.6}, {"pair": "Co–V", "distance_Å": 4.43, "neighbours": 4, "spins": "opposed", "J_meV": -3.3}, {"pair": "Co–V", "distance_Å": 4.51, "neighbours": 4, "spins": "opposed", "J_meV": 5.4}, {"pair": "V–V", "distance_Å": 3.09, "neighbours": 2, "spins": "parallel", "J_meV": 50.3}, {"pair": "V–V", "distance_Å": 3.47, "neighbours": 2, "spins": "parallel", "J_meV": -4.7}, {"pair": "V–V", "distance_Å": 3.76, "neighbours": 2, "spins": "parallel", "J_meV": 4.6}, {"pair": "Co–Co", "distance_Å": 3.47, "neighbours": 2, "spins": "parallel", "J_meV": -11.4}, {"pair": "Co–Co", "distance_Å": 8.11, "neighbours": 4, "spins": "parallel", "J_meV": -5.7}]}, "structure": {"cell": {"a": 12.456, "b": 3.465, "c": 5.884, "beta": 116.83}, "sites": [["Co", "2a", 0, 0, 0], ["V", "4i", 0.2588, 0, 0.2915], ["S", "4i", 0.117, 0, 0.4501], ["S", "4i", 0.3641, 0, 0.0228]], "relaxed_in": "r²SCAN", "starting_structure": "a calculated one from the Materials Project"}, "ground_state": {"method": "r²SCAN", "program": "dft", "energy_above_hull_meV_per_atom": 30, "magnetic_order": "ferrimagnetic"}, "notes_on_the_results": {"notes": ["In this calculation it is a metal.", "All of one atom's couplings add up to: Co +108, V +179 meV. In such a sum each counts as positive where it favours this order. The model fades them out between 12 and 24 Å, and each sum is of the faded ones, though the chief couplings are given whole. In the model, parallel spins lie 103 meV per spin above this order, with the structure held.", "Cooled in UppASD, the model ends in a spiral or canted state, 1.5 meV per spin below this order. That gain is 1.9% of the cooled state's energy. In that state the V–V pairs at 3.09 Å that are parallel in this order have a mean cosine of +0.84, and the Co–V pairs at 4.25 Å that are opposed in this order have a mean cosine of −0.78.", "In a classical Monte Carlo (UppASD) the cooled state orders at 264 K, against 617 K in mean field. Since that state isn't the collinear order that was calculated, neither of its temperatures is given as a value. Couplings from small turns may not hold so far from the calculated order, so they suggest only that turning some spins would lower it. In a ferrimagnet the Curie–Weiss temperature describes only the susceptibility far above the transition, and says little about the transition itself.", "The response is on a k-mesh of 972 points, with a smearing of 0.1 eV.", "A metal's distant couplings converge slowly. In our test on 142 metals of up to 16 atoms, by the force theorem, a k-mesh 1.5 times as fine, with the couplings faded out by 36 Å, changed the mean-field temperature by a median 1%. It changed those stiffnesses and magnon speeds that we would give as values by a median 3%, and one in ten by over 14%, and it reversed the order's stability against small turns in 9 of the metals.", "The remaining notes are on the crystal's structure and ground state.", "The ground state's bands, in r²SCAN, touch or overlap only slightly, and that functional can close a real gap."]}, "run_times": {"this_property": ["r²SCAN single point (7 atoms, 135 k-points, spin-polarised, light settings): 8 s on 4 vCPUs (AMD EPYC).", "r²SCAN single point with exchange couplings (7 atoms, 972 k-points, spin-polarised): 5.5 min on 8 vCPUs (Intel Xeon).", "UppASD, classical Heisenberg Monte Carlo temperature scan with the model's ground state (3 spins and 2,297 couplings per cell, supercells of some thousands of spins): 9.0 min on 2 vCPUs (Intel Xeon).", "Together these used 63 vCPU-minutes."]}}